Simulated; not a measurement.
{"formula": "Y2Ag2TeSe3", "space_group": "Cm", "property": "Bader charges", "method": {"name": "r²SCAN+rVV10, with Bader's analysis of the density", "program": "our DFT code", "known_error": "In our tests on over 100 crystals, our DFT code's and VASP's mean charges of an element differed by 0.01 e in the median, and by about 0.3 e at most, in perchlorates, where our DFT code's match a calculation with all the electrons."}, "notes": ["A Bader charge is not an oxidation state: in a salt it's usually smaller, and in an alloy it also counts how the atoms share the space.", "Our own script averages the atoms' charges, and gives any maximum of the density on a bond between two like atoms of a non-metal or metalloid to those atoms.", "The values leave out spin–orbit coupling.", "The remaining notes are on the crystal's structure and ground state.", "r²SCAN+rVV10 puts Cu's and Ag's filled d levels too high, so such a compound's gap is typically 0.6 to 1.1 eV too narrow, and can close."], "structure": {"cell": {"a": 9.904, "b": 9.467, "c": 4.334, "beta": 90.99}, "sites": [["Ag", "4b", 0, 0.2491, 0], ["Y", "2a", 0.2572, 0, 0.236], ["Y", "2a", 0.7337, 0, 0.8144], ["Te", "2a", 0.9522, 0, 0.3224], ["Se", "2a", 0.5438, 0, 0.2957], ["Se", "4b", 0.2483, 0.2007, 0.7461]], "relaxed_in": "r²SCAN+rVV10", "starting_structure": "a calculated one from the Open Quantum Materials Database"}, "values": {"mean_charges_e": {"Ag": 0.22, "Y": 1.95, "Te": -0.94, "Se": -1.13}, "mean_basin_volumes_Å3": {"Ag": 21.7, "Y": 15.3, "Te": 36.2, "Se": 31.0}}, "ground_state": {"method": "r²SCAN+rVV10", "program": "our DFT code", "energy_above_hull_meV_per_atom": 65, "magnetic_order": "none"}, "run_times": {"this_property": ["Our DFT code, r²SCAN+rVV10 single point with Bader charges (8 atoms, 192 k-points): 40 s on 4 vCPUs (AMD EPYC)."]}}